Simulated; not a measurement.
{"formula": "Cu6Zn6Sn", "space_group": "Immm", "property": "electric field gradients and quadrupole couplings", "method": {"name": "r²SCAN", "program": "dft", "known_error": "In our tests on 74 crystals, 83 quadrupole couplings of various elements lay typically 10% from the measured ones, and within 25% four times in five, though small ones can be far off."}, "notes": ["The gradients are for atoms at rest. Vzz is the tensor's principal value of largest size. A coupling is the size of eQVzz/h, for the isotope's tabulated quadrupole moment Q (Stone, IAEA, INDC(NDS)-0833, 2021). A site's number counts its element's sites in the structure's order.", "Spin–orbit coupling is left out, which can move the gradients at and beside Sn. In our tests it moved some heavy elements' by next to nothing, and Bi's in Bi₂Se₃ by over half.", "The remaining notes are on the crystal's structure and ground state.", "r²SCAN puts grey tin, the reference for Sn, about 0.1 eV per atom too far below white tin, the metal (against the real difference in Mehl et al., arXiv:2010.07168). So a metal's formation energy can be about 0.1 eV too high for each Sn atom, as our fit to measured intermetallics also finds, with a wide scatter. That changes its energy above the hull only where elemental Sn is a competing phase."], "caution": "Some of these results are doubtful; see the notes after them.", "values": {"sites": {"Cu1": {"Vzz_1e21_V_per_m2": -5.24, "asymmetry": 0.3, "Vzz_axis": "along c", "isotope": "63Cu", "quadrupole_coupling_size_MHz": 27.9, "highest_NQR_line_MHz": 14.2}, "Cu2": {"Vzz_1e21_V_per_m2": -4.99, "asymmetry": 0.63, "Vzz_axis": "at 25° to its shortest bond (to Cu)", "isotope": "63Cu", "quadrupole_coupling_size_MHz": 26.5, "highest_NQR_line_MHz": 14.1}, "Zn1": {"Vzz_1e21_V_per_m2": 3.36, "asymmetry": 0.71, "isotope": "67Zn", "quadrupole_coupling_size_MHz": 9.92, "highest_NQR_line_MHz": 2.75}, "Zn2": {"Vzz_1e21_V_per_m2": -7.7, "asymmetry": 0.18, "isotope": "67Zn", "quadrupole_coupling_size_MHz": 22.7, "highest_NQR_line_MHz": 6.77}, "Zn3": {"Vzz_1e21_V_per_m2": -5.4, "asymmetry": 0.03, "isotope": "67Zn", "quadrupole_coupling_size_MHz": 15.9, "highest_NQR_line_MHz": 4.77}, "Sn": {"Vzz_1e21_V_per_m2": 2.66, "asymmetry": 0.27}}}, "structure": {"cell": {"a": 4.92, "b": 8.452, "c": 8.627}, "sites": [["Cu", "4g", 0, 0.2317, 0], ["Cu", "8k", 0.25, 0.25, 0.25], ["Zn", "4h", 0, 0.1556, 0.5], ["Zn", "4i", 0, 0, 0.2058], ["Zn", "4j", 0.5, 0, 0.3512], ["Sn", "2b", 0, 0.5, 0.5]], "relaxed_in": "r²SCAN", "starting_structure": "a calculated one from the Alexandria database"}, "ground_state": {"method": "r²SCAN", "program": "dft", "energy_above_hull_meV_per_atom": 77, "magnetic_order": "none"}, "notes_on_the_results": {"notes": ["By Löwdin's projections, Cu1's d orbitals hold 9.81 electrons, and dxy + dx²−y² − (dxz + dyz)/2 − dz² is +0.01, with z along the axis of Vzz; Cu2's d orbitals hold 9.81 electrons, and dxy + dx²−y² − (dxz + dyz)/2 − dz² is +0.01, with z along the axis of Vzz. These counts move charge from anions to cations, so they compare only between sites with like neighbours, and to about 0.03 electron. A positive imbalance makes Vzz more positive, but uneven p orbitals, which aren't counted, often outweigh it.", "At Zn1, Zn2, Zn3 and Sn, a coarser mesh of k-points may change the gradient by up to a quarter, or by 0.04 × 10²¹ V/m² where it is small."]}, "run_times": {"this_property": ["r²SCAN single point with electric field gradients, 2 runs (13 atoms): 14 s (500 k-points) and 38 s (1,215 k-points) on 16 vCPUs.", "r²SCAN single point (13 atoms, 500 k-points): 17 s on 16 vCPUs (AMD EPYC).", "Together these used 18 vCPU-minutes."]}}